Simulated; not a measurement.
{"material": "amorphous SiO₂/largely crystalline HfO₂ with an oxide layer of 50% Al and 50% Dy", "family": "dipole layers between amorphous silica and largely crystalline hafnia", "design": {"dopant": "Al", "codopant": "Dy", "share": 50}, "added_cations_1e14_per_cm2": {"Al": 3.63, "Dy": 3.63}, "method": "Learned potentials made this structure. NEP89 quenched the two films, and PET-MAD relaxed them, and then, with every mass set to 25 u, melted the middle of the stack at 5000 K, held it at 3200 K for 4.5 ps, cooled it to 1400 K in 9 ps and then to 100 K, and relaxed it. r²SCAN in our DFT code at 500 eV (PAW, Γ point, dipole correction) then relaxed it for up to 12 steps, towards 0.12 eV/Å. Atoms tagged 0 stayed where the potentials put them, and those tagged 2 moved as one body. The undoped stacks' and crystalline oxides' values were calculated beforehand in our DFT code, with the same PAW files. A threshold shift is the vacuum step of a blank, which is the same stack with a layer of HfO₂, less this stack's. The learned potential is poor for open 4f shells, so it melted Y in place of Dy, and only the DFT relaxation tells the two apart. There Dy is trivalent, with its 4f electrons held in the core, so their levels are left out of the gap.", "check_against_measurements": "This method missed its check: for six elements, differences between mean shifts were 0.32 V off, where 0.25 was allowed and predicting no change gives 0.44. That supports a large change's direction, and not its size. The other quantities are unchecked. Measured with Al alone, in other stacks: +40 mV for each 10¹⁴/cm² (Suarez-Segovia et al., IEEE Electron Device Letters), and +0.12 V for 0.56 nm of its oxide (Zheng et al., IEEE Transactions on Electron Devices, 2022). Measured with Dy alone, in other stacks: about −0.25 V from a 1 nm cap, of which an unknown share reached the interface (Van Elshocht et al., Journal of Vacuum Science and Technology B 27, 209, 2009).", "limits": "There is no silicon channel, gate metal or fixed charge, and the layer was put at the interface by hand. The potentials have no explicit long-range electrostatics. PET-MAD's energies favour large dipoles more than r²SCAN's do, so it probably exaggerates differences between layers. The slab's free faces can set its gap. The melt's height is fixed by an assumed volume for each oxide, which the added thickness mostly repeats.", "note": "This is one small glass. Its step scatters from glass to glass by 0.6 to 1.2 V, depending on the layer, so only the mean of many is a prediction. A state's shares are as our DFT code divides it among the atoms, and another division would give other shares.", "caution": "Some of these results are doubtful; see the notes after them.", "zero_of_the_shifts": "The blank only adds HfO₂ to HfO₂, which should shift nothing, yet its vacuum step lies 0.26 ± 0.05 V from that of the stack with no layer, for an unknown cause. So the zero of these shifts is unsure by about that much, and those from the blank were mostly more negative than the measured ones. This layer's mean shift is negative from the blank and positive from the stack with no layer, so the calculation doesn't show which way it moves a threshold.", "threshold_shift_of_all_cells_V": {"mean": -0.203, "standard_error": 0.077, "cells": 127, "mean_from_the_stack_with_no_layer": 0.067}, "r2SCAN": {"vacuum_step_hafnia_less_silica_eV": -0.595, "slab_gap_eV": 4.22, "highest_filled_state_shares": {"Si": 0.02, "O": 0.95, "Hf": 0.0, "Dy": 0.02, "Al": 0.0}, "lowest_empty_state_shares": {"Si": 0.0, "O": 0.4, "Hf": 0.59, "Dy": 0.01, "Al": 0.01}, "threshold_shift_V": 0.199, "largest_force_left_eV_per_angstrom": 0.119, "dopants": {"Al": {"effective_coordination_number": 4.08, "oxygen_bond_angstrom": 1.78, "share_of_its_oxygens_on_Si": 0.2, "share_of_its_oxygens_on_Hf": 0.8}, "Dy": {"effective_coordination_number": 5.15, "oxygen_bond_angstrom": 2.248, "share_of_its_oxygens_on_Si": 0.5, "share_of_its_oxygens_on_Hf": 0.5}}, "Si_O_Si_bridges": 41, "oxygens_on_one_Si": 14, "O_O_bonds": 0}, "structure_from_the_learned_potentials": {"cell_angstrom": [10.5, 10.5, 30.0], "elements": "Si O O Si Si Si Si O O Si Si O Si O O O O O O Si O O Si O O O O Si O Si O Si O O O O O O Si O O O Si O Si O Si Si O Si O Si Si O O Si O O O O O O O Si O Si O O O O O O O O O O Hf O O O O O O Hf Hf O Hf Hf Hf Hf O Hf O O Hf Hf Hf O O O O O O Hf Hf O O O O O O O Hf O O Hf O O O O O Hf O Hf O O O O O O O Hf O Hf O Hf Hf O O O Hf O Hf Hf Dy Al O Dy O Al O O O O O O Al O Dy Al Dy O O O", "tags": "11100111110010101000110110011010100010101011100001110010100110110111010111121121121111111211121121112122112111212211122121112212122112112111221111111111111111111111", "positions_angstrom": [[3.947, 0.846, 16.751], [4.088, 4.708, 10.687], [3.81, 10.265, 12.14], [3.596, 3.694, 6.73], [5.059, 10.08, 8.549], [2.541, 2.602, 14.557], [1.526, 7.376, 11.556], [9.14, 1.781, 12.379], [8.506, 4.139, 13.284], [0.57, 8.914, 13.85], [6.963, 6.134, 8.317], [6.933, 4.547, 8.607], [0.634, 10.15, 11.105], [4.485, 0.013, 5.339], [0.949, 2.627, 14.517], [4.47, 0.942, 7.853], [1.553, 0.927, 11.398], [0.477, 1.61, 7.996], [4.698, 9.013, 7.402], [1.615, 8.083, 7.188], [1.82, 6.034, 10.549], [10.06, 5.687, 9.45], [4.222, 6.594, 6.682], [0.015, 4.162, 11.606], [8.172, 3.673, 10.746], [10.227, 4.294, 7.339], [6.672, 10.283, 8.716], [4.282, 8.91, 11.357], [2.23, 8.91, 17.652], [5.058, 1.201, 6.336], [6.457, 5.033, 15.332], [3.952, 9.093, 5.938], [10.143, 10.494, 9.877], [4.401, 7.62, 5.402], [2.312, 8.982, 5.979], [0.42, 6.954, 7.116], [4.665, 9.955, 16.344], [8.428, 6.353, 7.614], [4.322, 3.351, 9.834], [5.656, 6.439, 7.425], [1.534, 8.846, 10.782], [4.059, 3.789, 8.277], [3.079, 1.231, 11.805], [3.555, 2.091, 10.519], [7.256, 3.278, 9.51], [4.502, 2.638, 5.885], [7.608, 0.792, 7.817], [0.862, 3.185, 7.814], [8.03, 2.126, 8.688], [7.185, 7.802, 11.217], [7.269, 2.037, 14.727], [0.704, 4.887, 10.269], [9.959, 5.845, 7.855], [2.048, 3.235, 6.713], [10.44, 7.057, 11.736], [10.395, 0.1, 8.25], [6.938, 7.028, 9.761], [1.39, 3.783, 9.24], [3.802, 5.15, 6.081], [4.389, 9.46, 9.852], [3.157, 4.01, 15.072], [8.996, 0.065, 7.388], [7.642, 6.863, 12.481], [3.801, 5.726, 11.907], [0.916, 9.347, 7.989], [9.12, 3.317, 11.987], [5.826, 2.761, 10.008], [5.708, 8.358, 11.894], [6.688, 1.162, 6.501], [2.49, 5.469, 12.836], [2.917, 7.122, 7.597], [3.433, 7.453, 11.501], [6.39, 8.372, 20.832], [9.438, 6.073, 17.474], [9.692, 8.949, 17.289], [6.837, 0.304, 24.661], [2.582, 5.85, 14.794], [6.935, 9.441, 14.732], [8.767, 6.08, 23.021], [7.101, 10.053, 17.924], [8.444, 10.041, 20.132], [10.031, 4.04, 22.279], [2.959, 1.457, 15.666], [7.311, 5.768, 17.105], [5.126, 3.052, 18.619], [6.3, 4.601, 18.59], [2.703, 9.47, 19.629], [5.638, 6.788, 19.683], [0.295, 2.405, 21.346], [5.364, 5.88, 23.53], [9.242, 7.543, 20.927], [5.685, 2.265, 21.714], [0.513, 6.179, 19.614], [3.677, 9.472, 23.489], [2.155, 5.212, 18.596], [10.486, 5.988, 21.696], [7.703, 7.658, 22.315], [4.201, 2.829, 20.422], [8.222, 1.676, 17.251], [4.637, 8.658, 18.932], [6.749, 4.882, 24.504], [0.76, 3.859, 17.465], [0.469, 7.581, 22.785], [5.597, 9.923, 23.47], [9.583, 7.508, 18.892], [8.814, 4.093, 15.928], [7.511, 2.747, 22.571], [6.214, 6.116, 21.664], [1.513, 3.656, 20.077], [4.13, 10.47, 20.768], [2.089, 2.543, 22.405], [2.993, 7.973, 20.9], [2.841, 0.615, 22.233], [6.162, 7.951, 23.641], [0.466, 0.806, 17.358], [6.229, 10.094, 19.826], [5.467, 6.757, 17.494], [6.482, 0.336, 21.853], [4.723, 4.167, 22.507], [0.496, 9.086, 19.72], [3.61, 6.612, 24.033], [3.062, 4.166, 21.482], [9.675, 8.189, 14.315], [4.003, 7.993, 16.943], [8.645, 9.338, 22.932], [9.989, 0.872, 22.376], [4.018, 7.338, 15.044], [9.002, 2.467, 24.61], [7.722, 7.247, 15.805], [1.938, 5.706, 21.998], [4.557, 1.358, 23.057], [6.846, 0.558, 16.112], [3.184, 3.461, 18.07], [8.279, 0.996, 23.491], [2.614, 6.339, 17.038], [10.255, 9.374, 21.648], [8.403, 4.123, 23.706], [6.267, 1.716, 19.727], [1.735, 0.894, 20.377], [10.043, 1.958, 19.518], [2.56, 7.739, 22.788], [1.556, 9.67, 22.537], [1.583, 2.167, 18.561], [9.098, 0.419, 18.49], [9.582, 6.138, 13.315], [10.28, 4.932, 16.459], [3.182, 0.812, 18.195], [8.216, 10.436, 12.974], [5.046, 5.749, 12.87], [8.566, 8.768, 15.599], [0.579, 5.703, 15.091], [3.768, 5.513, 19.819], [1.674, 7.881, 13.264], [5.287, 1.813, 16.94], [10.479, 9.887, 12.63], [8.952, 0.025, 15.323], [0.847, 9.629, 16.828], [3.21, 2.125, 13.142], [6.079, 7.078, 14.146], [7.49, 3.782, 14.717], [9.77, 1.99, 15.608], [8.006, 9.174, 11.272], [1.182, 9.626, 15.139], [7.584, 6.951, 18.92]]}, "structure_after_r2SCAN": {"cell_angstrom": [10.5, 10.5, 30.0], "elements": "Si O O Si Si Si Si O O Si Si O Si O O O O O O Si O O Si O O O O Si O Si O Si O O O O O O Si O O O Si O Si O Si Si O Si O Si Si O O Si O O O O O O O Si O Si O O O O O O O O O O Hf O O O O O O Hf Hf O Hf Hf Hf Hf O Hf O O Hf Hf Hf O O O O O O Hf Hf O O O O O O O Hf O O Hf O O O O O Hf O Hf O O O O O O O Hf O Hf O Hf Hf O O O Hf O Hf Hf Dy Al O Dy O Al O O O O O O Al O Dy Al Dy O O O", "tags": "11100111110010101000110110011010100010101011100001110010100110110111010111121121121111111211121121112122112111212211122121112212122112112111221111111111111111111111", "positions_angstrom": [[4.066, 0.816, 16.589], [4.137, 4.695, 10.63], [3.843, 10.252, 12.129], [3.596, 3.694, 6.73], [5.059, 10.08, 8.549], [2.648, 2.617, 14.465], [1.617, 7.383, 11.476], [9.292, 1.791, 12.363], [8.55, 4.14, 13.205], [0.667, 8.887, 13.754], [6.963, 6.134, 8.317], [6.933, 4.547, 8.607], [0.697, 10.141, 11.057], [4.485, 0.013, 5.339], [1.062, 2.678, 14.392], [4.47, 0.942, 7.853], [1.596, 0.918, 11.401], [0.477, 1.61, 7.996], [4.698, 9.013, 7.402], [1.615, 8.083, 7.188], [1.876, 6.055, 10.465], [10.071, 5.697, 9.446], [4.222, 6.594, 6.682], [0.074, 4.213, 11.595], [8.249, 3.654, 10.704], [10.227, 4.294, 7.339], [6.672, 10.283, 8.716], [4.341, 8.905, 11.348], [2.36, 8.894, 17.473], [5.058, 1.201, 6.336], [6.541, 4.994, 15.235], [3.952, 9.093, 5.938], [10.169, 10.505, 9.873], [4.401, 7.62, 5.402], [2.312, 8.982, 5.979], [0.42, 6.954, 7.116], [4.778, 9.932, 16.152], [8.428, 6.353, 7.614], [4.354, 3.328, 9.811], [5.656, 6.439, 7.425], [1.62, 8.86, 10.708], [4.059, 3.789, 8.277], [3.13, 1.219, 11.762], [3.58, 2.051, 10.451], [7.276, 3.283, 9.506], [4.502, 2.638, 5.885], [7.608, 0.792, 7.817], [0.862, 3.185, 7.814], [8.03, 2.126, 8.688], [7.244, 7.822, 11.164], [7.373, 1.98, 14.561], [0.745, 4.921, 10.242], [9.959, 5.845, 7.855], [2.048, 3.235, 6.713], [10.533, 7.072, 11.678], [10.395, 0.1, 8.25], [6.939, 7.032, 9.738], [1.39, 3.783, 9.24], [3.802, 5.15, 6.081], [4.409, 9.464, 9.85], [3.293, 4.009, 14.989], [8.996, 0.065, 7.388], [7.754, 6.897, 12.409], [3.924, 5.722, 11.847], [0.916, 9.347, 7.989], [9.205, 3.319, 11.944], [5.86, 2.747, 10.025], [5.782, 8.386, 11.873], [6.688, 1.162, 6.501], [2.618, 5.447, 12.76], [2.917, 7.122, 7.597], [3.522, 7.436, 11.434], [6.534, 8.368, 20.66], [9.559, 5.999, 17.351], [9.834, 8.91, 17.128], [6.996, 0.294, 24.47], [2.68, 5.832, 14.715], [7.048, 9.37, 14.601], [8.926, 6.07, 22.83], [7.237, 10.018, 17.748], [8.6, 10.017, 19.946], [10.19, 4.03, 22.089], [3.031, 1.452, 15.564], [7.447, 5.703, 16.981], [5.266, 3.027, 18.444], [6.456, 4.555, 18.47], [2.84, 9.46, 19.45], [5.771, 6.788, 19.519], [0.449, 2.401, 21.163], [5.524, 5.87, 23.34], [9.392, 7.528, 20.742], [5.844, 2.259, 21.526], [0.667, 6.163, 19.439], [3.837, 9.462, 23.298], [2.292, 5.172, 18.436], [10.643, 5.98, 21.514], [7.863, 7.648, 22.124], [4.359, 2.813, 20.243], [8.336, 1.656, 17.069], [4.783, 8.667, 18.74], [6.908, 4.872, 24.314], [0.899, 3.823, 17.31], [0.628, 7.571, 22.594], [5.756, 9.913, 23.28], [9.714, 7.478, 18.72], [8.908, 4.036, 15.803], [7.67, 2.737, 22.38], [6.362, 6.098, 21.468], [1.671, 3.627, 19.895], [4.29, 10.462, 20.577], [2.248, 2.533, 22.215], [3.193, 7.962, 20.721], [3.0, 0.605, 22.042], [6.322, 7.941, 23.45], [0.577, 0.786, 17.185], [6.36, 10.081, 19.653], [5.584, 6.714, 17.347], [6.642, 0.326, 21.663], [4.882, 4.157, 22.317], [0.653, 9.062, 19.543], [3.77, 6.602, 23.842], [3.218, 4.151, 21.307], [9.829, 8.115, 14.269], [4.133, 7.962, 16.792], [8.805, 9.328, 22.741], [10.149, 0.862, 22.185], [4.132, 7.318, 14.9], [9.161, 2.457, 24.419], [7.85, 7.197, 15.698], [2.097, 5.696, 21.807], [4.717, 1.348, 22.866], [6.945, 0.504, 15.959], [3.326, 3.426, 17.899], [8.438, 0.986, 23.3], [2.728, 6.332, 16.892], [10.414, 9.368, 21.467], [8.563, 4.113, 23.515], [6.423, 1.692, 19.533], [1.884, 0.875, 20.196], [10.19, 1.949, 19.341], [2.72, 7.729, 22.598], [1.715, 9.66, 22.346], [1.724, 2.14, 18.369], [9.229, 0.434, 18.319], [9.67, 6.11, 13.242], [10.385, 4.861, 16.326], [3.328, 0.764, 18.043], [8.285, 10.443, 12.871], [5.214, 5.745, 12.734], [8.682, 8.719, 15.492], [0.678, 5.661, 14.977], [3.906, 5.488, 19.635], [1.792, 7.877, 13.171], [5.403, 1.783, 16.762], [10.516, 9.833, 12.55], [9.044, -0.032, 15.18], [0.973, 9.618, 16.673], [3.333, 2.144, 13.061], [6.21, 7.056, 14.075], [7.548, 3.732, 14.614], [9.852, 1.942, 15.388], [8.053, 9.197, 11.162], [1.288, 9.676, 14.986], [7.712, 6.944, 18.756]]}, "notes_on_the_results": {"known_limit": "Where our DFT code holds a lanthanide's 4f shell in the core, it uses pslibrary's PAW files with an added f projector. That projector was set by agreement with VASP, so a repeat in VASP isn't wholly independent. "}, "run_times": ["melt and quench of 2 cells with the learned potential PET-MAD, 64 runs (164 atoms): 2,225 to 6,183 s each on 4 vCPUs (AMD EPYC, Intel Xeon).", "r²SCAN relaxation in our DFT code, 128 runs (164 atoms): 113 to 864 s each on 16 vCPUs (AMD EPYC, Intel Xeon).", "HSE06 single point in our DFT code, 4 runs (164 atoms): 510 to 821 s each on 16 vCPUs (AMD EPYC, Intel Xeon)."]}